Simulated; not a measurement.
{"formula": "Ba3B6O11F2", "space_group": "P2_1", "property": "vacancy", "of": {"defect": "B vacancy", "site": ["B", "2a", 0.289, 0.3818, 0.2026], "charge": 0}, "method": {"name": "r²SCAN supercell, relaxed in a fixed cell", "program": "dft", "known_error": "In 25 pure metals the vacancy's energy was 0.3 eV from the measured one on average and up to 1.1 eV off, and five vacancies other than O's in compounds with a gap were 0.2 to 1.1 eV too low; no alloy or metallic compound was checked, and of magnetic compounds only two oxides, whose O vacancies were 0.3 and 0.9 eV too high."}, "notes": ["It is in a supercell of 88 atoms that repeats every 10.6 Å.", "In the compound the chemical potential of B is at most its element's, and wherever it is lower, the vacancy costs less by as much.", "Only the neutral defect was calculated, though in a crystal with a gap a charged one may cost less.", "An element's sites are numbered in the order in which the structure lists them.", "The remaining notes are on the crystal's structure and ground state.", "The gap in r²SCAN is typically 20 to 30% too narrow, by our tests."], "caution": "Some of these results are doubtful; see the notes after them.", "structure": {"cell": {"a": 6.571, "b": 8.521, "c": 9.696, "beta": 101.27}, "sites": [["Ba", "2a", 0.0054, 0, 0.2398], ["Ba", "2a", 0.4363, 0.1537, 0.9649], ["Ba", "2a", 0.4383, 0.6465, 0.4578], ["B", "2a", 0.0052, 0.3202, 0.4524], ["B", "2a", 0.0791, 0.6274, 0.1358], ["B", "2a", 0.0821, 0.8528, 0.9338], ["B", "2a", 0.0916, 0.0959, 0.6349], ["B", "2a", 0.289, 0.3818, 0.2026], ["B", "2a", 0.3091, 0.8596, 0.7335], ["O", "2a", 0.0067, 0.6761, 0.2648], ["O", "2a", 0.0538, 0.4765, 0.4483], ["O", "2a", 0.0578, 0.022, 0.9584], ["O", "2a", 0.1164, 0.2917, 0.1582], ["O", "2a", 0.1214, 0.773, 0.0692], ["O", "2a", 0.1415, 0.2207, 0.535], ["O", "2a", 0.1765, 0.7612, 0.6237], ["O", "2a", 0.2618, 0.8214, 0.8687], ["O", "2a", 0.2841, 0.5414, 0.1864], ["O", "2a", 0.2876, 0.0241, 0.6958], ["O", "2a", 0.4704, 0.307, 0.2637], ["F", "2a", 0.3583, 0.4359, 0.8874], ["F", "2a", 0.3675, 0.933, 0.3863]], "relaxed_in": "r²SCAN", "starting_structure": "a measured one from the Crystallography Open Database"}, "values": {"formation_energy_with_its_atom_put_in_its_element_eV": 9.08, "the_same_with_no_atom_moved_eV": 11.08, "element_as": "α-rhombohedral B (space group R-3m)", "change_of_net_moment_muB": 1.0}, "ground_state": {"method": "r²SCAN", "program": "dft", "energy_above_hull_meV_per_atom": 0, "magnetic_order": "none"}, "notes_on_the_results": {"notes": ["Of the sites that DFT relaxed, the cheapest is B5.", "Relaxing moves the nearest atoms: 3 O by between 0.32 Å inwards and 0.28 Å outwards. That counts only the distance from the site, and the whole move is up to 1.45 Å. The distances that shorten by 0.4 Å or more, to under 3.6 Å, are 1 Ba–O from 3.29 to 2.76 Å, 1 O–O from 2.35 to 1.33 Å, 1 B–O from 3.76 to 2.55 Å, 1 O–O from 4.15 to 2.85 Å, 1 B–F from 3.81 to 3.34 Å, 1 O–O from 4.37 to 3.35 Å and 3 more, which may include new bonds.", "The crystal's gap in r²SCAN is 5.94 eV, and the vacancy leaves 4.0 electrons in it, about 0.7 eV above the valence band, and 1.0 empty states in it, about 2.0 eV above the valence band. Further filled levels lie up to about 0.1 eV above the valence band.", "Many real oxides, nitrides and halides trap a hole on one or two anions beside a cation's vacancy, and a functional without exact exchange tends to spread it. So such a vacancy's empty levels may lie much deeper in the gap, and nothing here shows that it is a shallow acceptor.", "A learned potential (PET-OMat) gave DFT its first guesses. It also pushed the atoms around this vacancy to look for other minima, and the lowest that it reached in that way led DFT to the form that counts. Such a search can miss a still lower one. 14 further starting structures for DFT, on two of the sites, had a new bond between two of the vacancy's anions, or one anion moved into the empty site. Those gave no clearly lower form. Also relaxed: B5 from a starting structure with bonded anions, 0.07 eV higher (its largest move is O's 1.08 Å, its shortest new contact is O–O at 1.43 Å and its highest filled level lies about 0.8 eV above the valence band); B4 from its first guess, 0.22 eV higher (its largest move is O's 1.00 Å, its shortest new contact is O–O at 1.34 Å and its highest filled level lies about 0.5 eV above the valence band); B5 from its first guess, 0.23 eV higher (its largest move is O's 0.60 Å, its shortest new contact is O–O at 1.48 Å and its highest filled level lies about 0.7 eV above the valence band); B5 from a starting structure with an anion in the empty site, 0.41 eV higher; B4 from a starting structure with an anion in the empty site, 0.46 eV higher; B5 from a starting structure with bonded anions, 0.74 eV higher; B4 from a starting structure with bonded anions, 0.85 eV higher; B5 from a starting structure with an anion in the empty site, 0.94 eV higher; B4 from a starting structure with bonded anions, 1.20 eV higher; B4 from a starting structure with bonded anions, 1.57 eV higher; B4 from a starting structure with an anion in the empty site, 1.99 eV higher. Further sites were relaxed only with that potential, which puts B2 and B3 higher, though it can misrank them, but can't rule out B1 and B6."]}, "run_times": {"this_property": ["The learned potential PET-OMat, relaxations of a supercell with a vacancy (87 atoms, 6 defect positions): 3.0 min on 16 vCPUs (AMD EPYC).", "r²SCAN relaxation in a fixed cell, 39 runs (9 k-points): from 38 s (87 atoms, 10 steps) to 8.3 min (87 atoms, spin-polarised, 20 steps) on 16 vCPUs, summing to 88 min.", "r²SCAN single point, 43 runs: from 22 s (44 atoms, 32 k-points) to 3.1 min (87 atoms, 9 k-points, spin-polarised) on 16 vCPUs, summing to 53 min.", "r²SCAN single point (44 atoms, 18 k-points): 51 s on 4 vCPUs (Intel Xeon).", "Together these used 38 vCPU-hours.", "Its runs, timed or not, include those on the perfect crystal, but not any shared ones behind its element's energy."]}}